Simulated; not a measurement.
{"formula": "MgSe", "space_group": "P6_3mc", "property": "barrier to an ion's migration", "of": {"ion": "Mg", "charge": 2, "mechanism": "interstitial", "path": "the easiest"}, "method": {"name": "r²SCAN+rVV10 in a supercell, on paths from nudged elastic bands in the learned potential PET-MAD", "program": "The DFT code, with UPET 0.3.1 and ASE 3.30 for the paths", "known_error": "For insulators' own interstitials we have compared only four barriers with measurements, and plain r²SCAN was 0.2 to 0.4 eV too low for F in three fluorites, and 0.06 for Ag in AgBr."}, "notes": ["The barrier is the least energy, above the lowest form of one isolated interstitial, at which the hops that were found join into an endless path. The energy to make the interstitial, its binding to other defects, and zero-point motion are left out.", "The supercell has 48 atoms and repeats every 10.8 Å, with the crystal's lattice held. The interstitial is made by adding Mg²⁺, against a uniform background charge, so no polaron goes with it.", "The potential's own values, the hops' lengths and the size corrections come from structures that the learned potential PET-MAD relaxed and DFT didn't. The potential was trained on r²SCAN, and has no notion of charge.", "Each energy has its own size correction, for the strain between the defect and its periodic copies, which the potential finds in a cell of 192 atoms. By a sum over point charges, the charge's interaction with its copies makes the barrier too high by about 0.4 eV divided by the static permittivity, which wasn't calculated.", "The ions may move in turn, so at the saddle the one that moves farthest needn't be in the bottleneck.", "Fixed settings of the search for hops, unless a run says otherwise: BFGS relaxes the defect's forms to 0.015 eV/Å or for 150 steps, whichever comes first. A band starts with 5 to 9 images between its ends, and has springs of 1 eV/Å² and the improved tangent. FIRE moves it to 0.3 eV/Å or for 25 steps, and then, with its top image climbing and looser limits for the others, to 0.04 eV/Å or for 80 steps. A band that passes a resting place is split there. A top image that hasn't settled is then moved on its own, by BFGS. A hop is given up if its ends relax to other places, if over 0.12 eV/Å is left on its top image, or if an atom jumps over 2.2 Å between images. In a larger cell BFGS relaxes each form and saddle to 0.01 eV/Å or for 110 steps, with a saddle kept from moving along its band. Any band still running 120 minutes into the search is stopped, and so is any relaxation at 180 minutes.", "Fixed settings of DFT's correction of a hop: it takes up to 10 quasi-Newton steps, which start from the potential's force constants and move no atom over 0.2 Å. They end once the next is predicted to change the energy by under 0.02 eV, or 0.06 after the last that is allowed, and that change is added. A saddle whose first forces reach 0.15 eV/Å (rms) is also tested by a step off it.", "The remaining notes are on the crystal's structure and ground state.", "A real form can lie above another if it is made at high pressure or temperature. DFT can also misrank two forms, as r²SCAN puts rutile above anatase, and hcp Co above bcc.", "The gap in r²SCAN+rVV10 is typically 20 to 30% too narrow, by our tests."], "caution": "Some of these results are doubtful; see the notes after them.", "values": {"barrier_eV": 0.79, "path_crosses_the_crystal": "in all three directions", "hops_calculated_in_DFT": [{"between": "form C and form C", "atoms_move_by_Å": [2.8, 2.0], "saddle_above_the_lowest_form_eV": 0.79}, {"between": "form A and form C", "atoms_move_by_Å": [2.62, 2.0], "saddle_above_the_lowest_form_eV": 0.82}, {"between": "form B and form C", "atoms_move_by_Å": [2.38, 0.76], "saddle_above_the_lowest_form_eV": 0.82}, {"between": "form A and form B", "atoms_move_by_Å": [2.57, 2.38], "saddle_above_the_lowest_form_eV": 0.93}], "energy_above_the_lowest_form_eV": {"form A": 0.0, "form B": 0.12, "form C": 0.79}, "size_correction_in_the_barrier_eV": -0.09, "by_the_learned_potential_alone": {"barrier_eV": 0.76, "energies_along_the_limiting_hop_without_size_correction_eV": [0.75, 0.79, 0.84, 0.78, 0.74, 0.85, 0.61, 0.27, 0.12, 0.21, 0.55, 0.83, 0.75], "limiting_hop_bows_by_Å": 1.9}}, "structure": {"cell": {"a": 4.208, "c": 6.791}, "sites": [["Mg", "2b", "1/3", "2/3", 0], ["Se", "2b", "1/3", "2/3", 0.3787]], "relaxed_in": "r²SCAN+rVV10", "starting_structure": "a calculated one from the Materials Project"}, "ground_state": {"method": "r²SCAN+rVV10", "program": "dft", "energy_above_hull_meV_per_atom": 19, "magnetic_order": "none"}, "notes_on_the_results": {"notes": ["As the potential relaxes it, without DFT, the interstitial can rest in several forms. Form A is at (0.00, 0.00, 0.15), with 6 Se at 2.71 to 2.93 Å and 6 Mg at 3.01 to 3.47 Å. Form B, which is 0.09 eV higher, is a pair of Mg atoms 3.26 Å apart, in place of one on a site of Mg. Form C, which is 0.72 eV higher, is at (0.67, 0.33, 0.21), with 4 Se at 2.42 to 2.56 Å and 4 Mg at 2.66 to 3.05 Å.", "The limiting hop is nearly flat, with its middle a little below its ends, so the barrier is the interstitial's own energy at those, above its lowest form. For the lowest interstitial, the limiting saddle, the other forms and the other saddles, DFT's energy is that of a structure which the potential relaxed and DFT didn't, since DFT's forces on it were already small.", "Where the potential has the limiting hop's saddle, the Mg that moves farthest has 3 Se at 2.42 to 2.62 Å and 3 Mg at 2.89 to 3.22 Å (of the other atoms the nearest is Se, at 3.32 Å). If its nearest Se at the saddle had stayed where they are in the perfect crystal, they would be 2.15 to 2.94 Å away. In the potential, and before any correction for the cell's size, the limiting hop has a resting place on the way, 0.72 eV below the saddle.", "On the potential's interstitial and saddle, r²SCAN+rVV10 found forces of 0.05 eV/Å (rms), so small that the energy to be gained by relaxing was only estimated.", "In the supercell the potential has 0.85 eV for the saddle that limits its own easiest path, and on the same structures, with no atom moved, a second potential, PET-OMat, has 0.87 eV.", "The search follows a limited number of forms and hops, and can miss a lower path. Of 12 candidate hops, 9 were followed to a saddle.", "The remaining notes are on the crystal's structure and ground state.", "The crystal lies 19 meV per atom above another structure of this formula, a measured one (COD 9008673) in space group Fm-3m."]}, "run_times": {"this_property": ["The learned potential PET-MAD, relaxations and nudged elastic bands for an interstitial's hops (49 atoms, at least 9 paths, minima and saddles relaxed again with 193 atoms): 3.1 min on 16 vCPUs (AMD EPYC).", "The learned potential PET-MAD, finite-difference Hessian to precondition DFT's steps, 7 runs (49 atoms): 27 to 37 s each on 4 vCPUs (AMD EPYC), summing to 3.9 min.", "r²SCAN+rVV10 single point, 7 runs (49 atoms, 1 k-point, charged cell): 55 to 74 s each on 4 vCPUs (AMD EPYC), summing to 7.3 min.", "Together these used 95 vCPU-minutes."]}}